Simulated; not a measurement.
{"formula": "Bi3B7O12", "space_group": "P-1", "property": "relaxed structure and formation energy", "method": {"name": "r²SCAN", "program": "dft", "known_error": "On oxides and halides in our tests, it missed measured formation enthalpies by 0.07 eV per atom and volumes by 1% on average. Its competing phases and elements may have used any of our builds. Put on one zero, their energies agreed within 0.13 meV per atom in nine of ten, but about one magnetic run in fifty ended in another state."}, "notes": ["The values with spin–orbit coupling rest on a further run, with no atom moved. All the others leave it out.", "The hull is built from a list of measured and predicted phases of these elements, in the same method. Most of those were relaxed by a learned potential and then loosely by DFT, which in a few left the potential's cell as it was.", "Without spin–orbit coupling, which lowers free atoms of Tl, Pb, Bi and Po, the cohesive energy is too high.", "A label such as Bi1 counts that element's sites, in the structure's order.", "The formation energy is relative to rhombohedral Bi, α-rhombohedral B and O₂ molecules.", "Our list of phases has no other structure of this formula, so none was compared.", "The relaxed crystal is itself among the listed phases, one from the Materials Project.", "Its band edges weren't searched for again with spin–orbit coupling, so its gap with that may be too wide. Its two gaps alone don't show whether spin–orbit coupling has inverted the bands.", "With spin–orbit coupling a gap in r²SCAN is usually too narrow, unless the bands are inverted, so it needn't be nearer the real one than the gap without."], "caution": "Some of these results are doubtful; see the notes after them.", "values": {"formation_energy_eV_per_atom": -2.116, "energy_above_hull_meV_per_atom": 89, "cohesive_energy_eV_per_atom": 5.95, "band_gap_eV": 0.65, "gap_is_direct": false, "least_direct_gap_eV": 0.94, "density_g_per_cm3": 5.22, "volume_Å3_per_atom": 12.93, "magnetic_order": "none", "formation_energy_with_spin_orbit_eV_per_atom": -2.107, "band_gap_with_spin_orbit_eV": 0.35, "least_direct_gap_with_spin_orbit_eV": 0.35, "dimensions_of_bonding": 3, "is_polar": false, "nearest_neighbours_Å": {"B–O": 1.34, "Bi–O": 2.35}, "neighbours": {"Bi1": "2 O at 2.45 and 2.51 Å (154° apart) and 3 Bi (1 at 2.96, 1 at 3.01 and 1 at 3.35 Å)", "Bi2": "4 O (2 at 2.44 to 2.52 and 2 at 2.91 to 2.95 Å, the nearest two 169° apart) and 3 Bi (1 at 3.08, 1 at 3.35 and 1 at 3.41 Å) [BiO₄, all to one side, with angles of 50 to 169°; 1 more O at 3.43 Å]", "Bi3": "4 O (2 at 2.35 to 2.52 and 2 at 2.92 to 2.94 Å, the nearest two 160° apart) and 2 Bi at 3.01 and 3.08 Å [1 more O at 3.47 Å]", "B1, B3, B4 and B5": "3 O at 1.34 to 1.42 Å", "B2, B6 and B7": "4 O at 1.43 to 1.52 Å", "O1 and O10": "2 B at 1.34 to 1.45 Å (121° apart)", "O2, O3, O4, O6, O11 and O12": "2 B at 1.37 to 1.52 Å (119 to 133° apart) and 1 Bi at 2.35 to 2.52 Å", "O5, O7 and O9": "2 B at 1.34 to 1.47 Å (123 to 140° apart) and 1 Bi at 2.91 to 2.94 Å", "O8": "2 B at 1.34 and 1.45 Å (151° apart) and 1 Bi at 2.95 Å"}, "shortest_distances_of_other_pairs_Å": {"Bi–B": 3.07}, "lowest_mixture_of_other_formulas": [{"formula": "B2O3", "space_group": "P3_121", "share_of_atoms": 0.455, "formation_energy_eV_per_atom": -2.544, "structure_is_from": "the Materials Project"}, {"formula": "BiB3O6", "space_group": "Pca2_1", "share_of_atoms": 0.455, "formation_energy_eV_per_atom": -2.307, "structure_is_from": "the Materials Project"}, {"formula": "Bi", "share_of_atoms": 0.091}], "energy_above_that_mixture_meV_per_atom": 89}, "structure": {"cell": {"a": 6.963, "b": 9.185, "c": 9.369, "alpha": 96.54, "beta": 104.03, "gamma": 98.04}, "sites": [["Bi", "2i", 0.0163, 0.3427, 0.0107], ["Bi", "2i", 0.1311, 0.053, 0.1821], ["Bi", "2i", 0.3312, 0.7827, 0.2559], ["B", "2i", 0.1377, 0.7134, 0.5123], ["B", "2i", 0.1441, 0.2498, 0.7], ["B", "2i", 0.206, 0.3106, 0.4651], ["B", "2i", 0.2952, 0.5267, 0.7993], ["B", "2i", 0.3176, 0.0646, 0.8604], ["B", "2i", 0.4114, 0.8033, 0.9001], ["B", "2i", 0.4932, 0.6767, 0.6711], ["O", "2i", 0.0064, 0.3365, 0.4182], ["O", "2i", 0.0714, 0.7621, 0.3757], ["O", "2i", 0.1583, 0.1182, 0.7757], ["O", "2i", 0.1986, 0.3889, 0.8155], ["O", "2i", 0.2589, 0.2498, 0.593], ["O", "2i", 0.2704, 0.6559, 0.8815], ["O", "2i", 0.2889, 0.916, 0.8596], ["O", "2i", 0.3255, 0.3382, 0.375], ["O", "2i", 0.3382, 0.7233, 0.5567], ["O", "2i", 0.4144, 0.5348, 0.707], ["O", "2i", 0.447, 0.2099, 0.1888], ["O", "2i", 0.4845, 0.1664, 0.9382]], "relaxed_in": "r²SCAN", "before_relaxation": {"source": "a calculated one from the Alexandria database", "space_group": "P-1", "cell": {"a": 7.004, "b": 9.242, "c": 9.593, "alpha": 95.42, "beta": 103.41, "gamma": 98.18}, "sites": [["Bi", "2i", 0.0164, 0.3414, 0.007], ["Bi", "2i", 0.1287, 0.0515, 0.1784], ["Bi", "2i", 0.3284, 0.7797, 0.2511], ["B", "2i", 0.1364, 0.7227, 0.512], ["B", "2i", 0.1471, 0.2561, 0.7032], ["B", "2i", 0.2083, 0.3013, 0.4651], ["B", "2i", 0.2927, 0.5336, 0.7974], ["B", "2i", 0.3185, 0.071, 0.8663], ["B", "2i", 0.4088, 0.8067, 0.9006], ["B", "2i", 0.4894, 0.6895, 0.6708], ["O", "2i", 0.0065, 0.3197, 0.4144], ["O", "2i", 0.0681, 0.7574, 0.3713], ["O", "2i", 0.1617, 0.1245, 0.7803], ["O", "2i", 0.1978, 0.3944, 0.8136], ["O", "2i", 0.2656, 0.2564, 0.5993], ["O", "2i", 0.2672, 0.6598, 0.8807], ["O", "2i", 0.2883, 0.9227, 0.8689], ["O", "2i", 0.3261, 0.3207, 0.3729], ["O", "2i", 0.3368, 0.7371, 0.557], ["O", "2i", 0.4103, 0.5458, 0.7048], ["O", "2i", 0.4535, 0.2013, 0.1916], ["O", "2i", 0.4835, 0.1724, 0.9422]]}}, "notes_on_the_results": {"notes": ["DFT reaches this structure both by itself and after a learned potential has taken the relaxation's first steps. No distortion of lower symmetry was looked for, except any that an order of spins or orbitals brings, so the crystal may be unstable against one.", "With a gap as narrow as this crystal's, r²SCAN can put the wrong valley lowest, as it does in Ge.", "Through its 2 O, Bi1 shares corners with 4 B. Through its 4 O, Bi2 shares edges with 2 B, and corners with 4 B. Through its 4 O, Bi3 shares an edge with 1 B, and corners with 6 B. Through its 3 to 4 O, each B shares an edge with 0 to 1 Bi, and corners with 0 to 4 Bi and 3 to 4 B (B–O–B 119 to 151°).", "No moments survive from a start with parallel spins.", "The band gap is indirect, from the zone-boundary point k = (0, 0.5, −0.5) to the zone-boundary point k = (0.5, 0, −0.5). The least direct gap lies at the zone-boundary point k = (0.5, 0, −0.5). Here k is in the reciprocal axes of the conventional cell.", "At its size, the gap in r²SCAN is typically 20 to 40% too narrow, by our tests, and can be under half the real one."]}, "run_times": {"relaxation_and_ground_state": ["The learned potential PET-MAD, first guess at the structure, which DFT may not use (44 atoms): 66 s on 4 vCPUs (AMD EPYC).", "r²SCAN single point, 4 runs (44 atoms): from 12 s (24 k-points) to 20 s (80 k-points) on 16 vCPUs, summing to 63 s.", "r²SCAN relaxation, 2 runs (44 atoms): 38 s (20 k-points, 10 steps) and 54 s (45 k-points, 11 steps) on 16 vCPUs.", "r²SCAN single point with band energies, 3 runs (44 atoms, 45 k-points): from 25 s (bands at 45 k-points) to 49 s (bands at 155 k-points) on 16 vCPUs, summing to 1.8 min.", "r²SCAN+SOC single point with band energies (44 atoms, 24 k-points, bands at 14 k-points): 34 s on 16 vCPUs (AMD EPYC).", "Together these used 83 vCPU-minutes."]}}